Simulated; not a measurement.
{"formula": "LiGe2N3", "space_group": "Cmc2_1", "property": "spontaneous polarisation and its reversal", "method": {"name": "r²SCAN, by the Berry phase along a path from a relaxed non-polar structure, at 0 K", "program": "The DFT code, with our own scripts for that structure, the path, the branch and the barrier", "known_error": "In our tests on 22 ferroelectric phases, the polarisation at 0 K was typically 28% from the one measured at finite temperature and usually too high, by half or more in all five with barriers under 5 meV per atom. At worst it was 6.6 times the measured one in SrBi₂Ta₂O₉ and 3.5 times in Sn₂P₂S₆, or 1.9 and 2.3 times other published values, which we took up only after seeing those misses. No measurement tests the barrier or the field."}, "notes": ["The polarisation is the change from the reference, a non-polar structure halfway to the reversed crystal, on the one branch that the Berry phase follows over 7 points of a path from there to the crystal, which are interpolated and not relaxed. It is the charge that this route carries, and one that moves other atoms, or turns whole molecules, can give another size or the opposite sign.", "The reference was relaxed with its symmetry held, and is given with its own axes, origin and order of sites.", "The shifts of the crystal's sites run from the reference to the crystal, and are measured from the mean of the N atoms.", "The reference is the top of the path. Another route could be easier.", "The ideal field comes from the path's steepest slope of the energy against the polarisation, with the whole crystal turning over at once. Real crystals switch at far lower fields, by moving the walls between domains, if they don't break down first.", "Of five far references that were found, DFT was given only the two that a learned potential, PET-OMat, chose after relaxing each itself. No value here is the potential's.", "References were sought only in the crystal's primitive cell. An antipolar order that needs a larger cell wasn't tried, and could lie far lower, even below the crystal.", "The remaining notes are on the crystal's structure and ground state.", "The gap in r²SCAN is typically 20 to 30% too narrow, by our tests."], "caution": "Some of these results are doubtful; see the notes after them.", "structure": {"cell": {"a": 9.542, "b": 5.514, "c": 5.046}, "sites": [["Li", "4a", 0, 0.158, 0], ["Ge", "8b", 0.1635, 0.3332, 0.4952], ["N", "4a", 0, 0.2016, 0.5971], ["N", "8b", 0.1874, 0.3518, 0.1269]], "relaxed_in": "r²SCAN", "starting_structure": "a calculated one from the Materials Project"}, "values": {"spontaneous_polarisation_μC_per_cm2": 129, "switching_barrier_upper_bound_meV_per_atom": 247, "polar_well_depth_upper_bound_meV_per_atom": 247, "ideal_switching_field_upper_bound_MV_per_cm": 50.7, "its_components_along_the_axes_μC_per_cm2": {"c": -129}, "quanta_between_branches_μC_per_cm2": {"c": 60.9}, "shifts_along_the_polarisation_Å": {"Li": 0.59, "Ge": 0.61, "N1": 0.1, "N2": -0.05}, "reference_band_gap_eV": 2.43, "reference_energy_above_the_crystal_meV_per_atom": 247, "reference_structure": {"space_group": "Cmcm", "cell": {"a": 10.082, "b": 5.733, "c": 4.375}, "sites": [["Li", "4c", 0, 0.1568, 0.25], ["Ge", "8g", 0.1604, 0.6755, 0.25], ["N", "4c", 0, 0.8067, 0.25], ["N", "8g", 0.1842, 0.3517, 0.25]]}}, "ground_state": {"method": "r²SCAN", "program": "dft", "energy_above_hull_meV_per_atom": 0, "magnetic_order": "none"}, "notes_on_the_results": {"notes": ["The path has a gap at every point that was calculated.", "The search went on to far references, which take a large shear, or a shift of over 1.2 Å for some atom or 0.56 Å as a root mean square. Their paths' values are printed only for comparison, since a real crystal may well not switch by so long a route.", "A far one, in space group I4/mmm, lies 531 meV per atom above the crystal. Its unrelaxed path's barrier is 531 meV per atom, and it carries 129 μC/cm².", "A far one, in space group C2/c, lies 946 meV per atom above the crystal. It gives no polarisation, since it has no gap, or one under 0.15 eV, in r²SCAN (whose gaps are usually too narrow)."]}, "run_times": {"this_property": ["r²SCAN relaxation, 4 runs (12 atoms): from 6 s (80 k-points, 2 steps) to 15 s (64 k-points, 12 steps) on 4 vCPUs, summing to 44 s.", "r²SCAN relaxation, 2 runs (12 atoms): 7 s (200 k-points, 8 steps) and 16 s (294 k-points, 7 steps) on 16 vCPUs (Intel Xeon).", "r²SCAN single point, 3 runs: from 3 s (6 atoms, 800 k-points) to 12 s (12 atoms, 420 k-points) on 4 vCPUs, summing to 23 s.", "r²SCAN single point (12 atoms, 768 k-points): 29 s on 16 vCPUs (Intel Xeon).", "r²SCAN single point with band energies, 4 runs: from 3 s (6 atoms, 400 k-points, bands at 3 k-points) to 27 s (12 atoms, 80 k-points, bands at 96 k-points) on 4 vCPUs (AMD EPYC), summing to 40 s.", "r²SCAN single point with Berry-phase polarisation, 18 runs (12 atoms): from 9 s (288 k-points) to 42 s (8×8×8 k-mesh) on 4 vCPUs, summing to 5.4 min.", "The learned potential PET-OMat, screening of polarisation-switching paths (12 atoms, 5 paths): 23 s on 4 vCPUs (AMD EPYC).", "Together these used 44 vCPU-minutes."]}}